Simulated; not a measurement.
{"formula": "VFe3Si4", "space_group": "R3", "property": "orbital make-up of the electronic states", "method": {"name": "r²SCAN, with Löwdin's projections of the states", "program": "our DFT code", "known_error": "In our tests on 61 crystals, our DFT code and VASP agreed within 0.05 eV on a centre and 1 point on a share nine times in ten, but another choice of orbitals often changes a share by 10 to 60% of itself, and typically moves a centre by 0.1 eV, or by 0.3 for an early metal's d and 0.7 for a metal's p."}, "notes": ["Our DFT code projects the states on free atoms' orbitals, made orthogonal by Löwdin's method, and our own script averages over energy, so counts and shares are approximate.", "A shell's centre is the mean energy of the middle 80% of its filled states, over all its element's atoms, and its marks are the means around their 10% and 90% points. Its count includes its share of the bonds, so a formally empty shell has one too.", "Energies are from the Fermi level, and states are counted down to −12 eV, or −17 for V 3d and Si 3p. A shell may have gaps between its marks, so its centre is a mean and needn't be a level. Weight in a distant band can pull a mark far out, and the centre too.", "Densities of states are of both spins, and are converged to about 5%, except beside narrow peaks and in dips. Those at the Fermi level are averaged over about 0.1 eV, so beside a steep edge they take in its tail.", "The rest of the states lies in shells that aren't named, such as most elements' outer s, or in no orbital, as between the atoms. Most metals' empty p shells aren't projected on, so their neighbours' counts and shares take in part of that weight.", "The remaining notes are on the crystal's structure and ground state.", "r²SCAN puts the magnetic metals Cr, Fe and Co too low in energy beside many of their compounds, so one that has been made can seem unstable, most of all where that element is among its competing phases.", "A non-collinear magnetic order, of which none was calculated, may be lower.", "r²SCAN can give a metal moments that are too large, or that the real one lacks, and can choose the wrong order."], "caution": "The crystal's structure or ground state is in some doubt; see the notes after the results.", "values": {"filled_shells": {"V 3d": {"electrons_per_atom": 4.2, "centre_eV": -2.09, "lower_mark_eV": -5.8, "upper_mark_eV": -0.3}, "Fe 3d": {"electrons_per_atom": 7.0, "centre_eV": -2.37, "lower_mark_eV": -4.8, "upper_mark_eV": -0.7}, "Si 3p": {"electrons_per_atom": 2.9, "centre_eV": -4.73, "lower_mark_eV": -9.4, "upper_mark_eV": -1.6}}, "states_at_the_fermi_level_per_eV_per_atom": 0.45, "mean_states_per_eV_per_atom_in_ranges_from_the_fermi_level": {"−1.5 to 0 eV": 0.77, "−0.3 to 0 eV": 0.52, "0 to 0.3 eV": 0.38, "0 to 1.5 eV": 0.66}, "shares_at_the_fermi_level_percent": {"Fe 3d": 52, "V 3d": 30, "Si 3p": 10, "the rest": 7}, "states_at_the_fermi_level_per_eV_per_atom_of_its_element": {"V 3d": 1.08, "Fe 3d": 0.63, "Si 3p": 0.091}}, "structure": {"cell": {"a": 6.379, "c": 7.888}, "sites": [["V", "3a", 0, 0, 0], ["Fe", "9b", 0.018, 0.267, 0.4849], ["Si", "3a", 0, 0, 0.6985], ["Si", "9b", 0.1036, 0.6977, 0.9208]], "relaxed_in": "r²SCAN", "starting_structure": "a calculated one from the Alexandria database"}, "ground_state": {"method": "r²SCAN", "program": "our DFT code", "energy_above_hull_meV_per_atom": 74, "magnetic_order": "antiferromagnetic"}, "notes_on_the_results": {"notes": ["Within 1.5 eV of the Fermi level the density of states, per eV and atom and averaged over about 0.1 eV, is highest (0.95) at +1.10 eV. It stays above half of that from +0.38 to +1.48 eV. Within 1.5 eV of the Fermi level it is lowest (0.32) at +0.25 eV.", "The remaining notes are on the crystal's structure and ground state.", "In its magnetic order, a distortion strains the crystal by up to 0.6% and shifts atoms by up to 0.03 Å, which is averaged out in the structure that is given."]}, "run_times": {"this_property": ["Our DFT code, r²SCAN single point with density of states (16 atoms, 256 k-points, 1,800-point k-mesh for the density of states, spin-polarised): 4.9 min on 16 vCPUs (AMD EPYC)."]}}